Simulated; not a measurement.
{"formula": "UO2Cl2", "space_group": "Pnma", "property": "spin–orbit splittings at the band edges", "method": {"name": "r²SCAN with spin–orbit coupling", "program": "dft", "known_error": "In our tests on 11 semiconductors with no atom heavier than tellurium, r²SCAN's split-off energies were typically 5% under the measured ones (in Carrier and Wei, arXiv:cond-mat/0403409), while its gaps are usually too narrow, and its spin splittings have had only one test against measurement (Sakano et al., arXiv:1205.3005)."}, "notes": ["The bands, and so the gap, were made self-consistent with spin–orbit coupling, with no atom moved.", "The crystal has an inversion, which with time reversal keeps every level twofold, so no band's spins are split.", "The remaining notes are on the crystal's structure and ground state.", "Where empty 5f levels set the gap, that in r²SCAN can be far narrower than a hybrid functional's, and we haven't tested it against measurement.", "With spin–orbit coupling a gap in r²SCAN is usually too narrow, so it needn't be nearer the real one than the gap without."], "caution": "Some of these results are doubtful; see the notes after them.", "structure": {"cell": {"a": 5.792, "b": 8.471, "c": 8.79}, "sites": [["U", "4c", 0.0665, 0.25, 0.0699], ["O", "4c", 0.2999, 0.25, 0.9449], ["O", "4c", 0.3334, 0.25, 0.2908], ["Cl", "8d", 0.1824, 0.558, 0.1256]], "relaxed_in": "r²SCAN", "starting_structure": "a measured one from the Crystallography Open Database"}, "values": {"r²SCAN_gap_without_the_coupling_eV": 2.13, "r²SCAN_gap_with_the_coupling_eV": 1.79, "valence_top_at": "Γ", "conduction_bottom_at": "Γ", "valence_spin_splitting_meV": 0, "valence_spin_splitting_coefficient_α_eV_Å": 0, "conduction_spin_splitting_meV": 0, "conduction_spin_splitting_coefficient_α_eV_Å": 0}, "ground_state": {"method": "r²SCAN", "program": "dft", "energy_above_hull_meV_per_atom": 0, "magnetic_order": "none"}, "notes_on_the_results": {"notes": ["Without the coupling, the valence edge at Γ has three levels within 232 meV. With it, the second pair of levels there lies 181 meV lower than the first, and the third 283 meV lower. The closest fit to one threefold level has a split-off energy of 125 meV. That doesn't count as a value, since without the coupling another level lies only 56 meV beyond them, and may be among those pairs.", "Without the coupling, the conduction edge isn't a threefold level that lies clear of the other bands, so it gets no split-off energy."]}, "run_times": {"this_property": ["r²SCAN+SOC single point with band energies (20 atoms, 24 k-points, with a search for the band edges over many further k-points): 6.0 min on 16 vCPUs (AMD EPYC)."]}}